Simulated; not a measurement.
{"formula": "Tl2PaNp2Se6", "space_group": "C2/m", "property": "effective masses", "method": {"name": "r²SCAN+rVV10 without spin–orbit coupling or phonons, as the bare bands' conductivity masses, averaged over each edge's carriers at 300 K", "program": "The DFT code and BoltzTraP2 26.3.1"}, "notes": ["A carrier's mass is the harmonic mean over directions.", "The distance to the next band is the least at one k-point, among the states within 0.1 eV of the edge.", "The moments are held in their order, which a real crystal may have lost at 300 K. Another order, even of nearly the same energy, can halve or double a heavy mass.", "Values are capped at 50 mₑ. A heavier mass is only rough, and the interpolation's noise can make it far too light.", "In reality an actinide's 5f bands are much changed by spin–orbit coupling and by correlation, which are left out, so the figures for any edge that is made of them are only a rough guide.", "The remaining notes are on the crystal's structure and ground state.", "Few compounds of Pa have been made, so a missing competing phase is likelier than usual.", "A partly filled 5f shell has several states in r²SCAN, and a calculation can end in one that is up to 0.1 eV per atom above the lowest, with another gap and another ranking of the magnetic orders.", "The ground state's moments on protactinium and neptunium are the spins alone, without the orbital moments that spin–orbit coupling brings. The real moments on protactinium and neptunium, and their order, may be quite different, or they may vanish.", "r²SCAN puts the filled 5f levels of protactinium and neptunium too high and the empty ones too low, so the real gap may be much wider than r²SCAN's.", "With spin–orbit coupling a gap in r²SCAN+rVV10 is usually too narrow, so it needn't be nearer the real one than the gap without.", "r²SCAN+rVV10 can choose the wrong magnetic order, or give one to a crystal that really has none."], "caution": "Some of these results are doubtful; see the notes after them.", "structure": {"cell": {"a": 7.335, "b": 12.687, "c": 8.019, "beta": 107.97}, "sites": [["Tl", "4g", 0, 0.1684, 0], ["Pa", "2c", 0, 0, 0.5], ["Np", "4h", 0, 0.3336, 0.5], ["Se", "4i", 0.2548, 0, 0.2909], ["Se", "8j", 0.2329, 0.1634, 0.7073]], "relaxed_in": "r²SCAN+rVV10", "starting_structure": "a calculated one from the Alexandria database"}, "values": {"electron_mass_mₑ": 2.9, "electron_masses_by_direction_mₑ": {"along b": 1.7, "along a": 2.1, "normal to the ab plane": "over 50"}, "electron_density_of_states_mass_mₑ": 5.6, "effective_density_of_conduction_states_at_300_K_per_cm3": 3.3e+20, "distance_to_the_next_conduction_band_of_its_spin_eV": 0.01, "hole_mass_mₑ": "over 50", "hole_masses_by_direction_mₑ": {"along b": "over 50", "along a": "over 50", "normal to the ab plane": "over 50"}, "hole_density_of_states_mass_mₑ": 15, "effective_density_of_valence_states_at_300_K_per_cm3": 1.4e+21, "distance_to_the_next_valence_band_of_its_spin_eV": 0.57}, "ground_state": {"method": "r²SCAN+rVV10", "program": "dft", "energy_above_hull_meV_per_atom": 35, "magnetic_order": "antiferromagnetic"}, "notes_on_the_results": {"notes": ["Electrons: 1.73 mₑ along b, 2.13 along a and 360 normal to the ab plane, with a harmonic mean of 2.86. Their density-of-states mass, with all bands and valleys, is 5.58 mₑ. At the edge's own wavevector, the next band of its spin lies 0.07 eV higher. Among the states within 0.1 eV of the edge, that vertical distance falls to about 0.01 eV.", "Holes: 79 mₑ along b, 91 along a and 6300 normal to the ab plane, with a harmonic mean of 130. Their density-of-states mass, with all bands and valleys, is 14.5 mₑ. At the edge's own wavevector, the next band of its spin lies 0.57 eV lower. Among the states within 0.1 eV of the edge, that vertical distance is no smaller.", "The gap of these bands, 0.68 eV, is well under HSE06's, 1.94, so their edges may be other states than the real ones, or have other shapes.", "The magnetic cell is twice as large as the crystal's primitive cell. That folds the bands, so the next band can be the same one, brought from another wavevector.", "The remaining notes are on the crystal's structure and ground state.", "The ground state's band edges weren't searched for again with spin–orbit coupling, so its gap with that may be too wide."], "on_the_method": {"known_error": "We have no test on magnets or on bands as narrow as its holes', whose masses depend strongly on the functional, and whose real carriers often hop as small polarons."}}, "run_times": {"this_property": ["r²SCAN+rVV10 single point with band energies, 6 runs (22 atoms, 54 k-points, spin-polarised): from 13 min (bands at 34 k-points) to 38 min (bands at 238 k-points) on 16 vCPUs, summing to 2.6 h.", "BoltzTraP2, band interpolation and Boltzmann transport (22 atoms, 20 bands, 362 irreducible k-points): 7 s on 4 vCPUs (Intel Xeon).", "Together these used 41 vCPU-hours."]}}